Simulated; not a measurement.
{"formula": "Mn4ZnSiC2", "space_group": "P-6m2", "property": "altermagnetism and spin splitting", "method": {"name": "r²SCAN", "program": "dft", "known_error": "Its classing of a given order agreed with a second analysis for all 137 antiferromagnets in our tests, and r²SCAN overstated the largest splitting by 40% in the one metal that we set against photoemission (Yang et al., arXiv:2405.12575)."}, "notes": ["The remaining notes are on the crystal's structure and ground state.", "r²SCAN can give a metal moments that are too large, or that the real one lacks, and can choose the wrong order."], "values": {"is_altermagnet": true, "largest_spin_moment_within_a_sphere_μB": 2.42, "wave_type": "g", "mean_splitting_in_the_top_1_eV_of_filled_states_eV": 0.026, "mean_splitting_in_the_bottom_1_eV_of_empty_states_eV": 0.019, "largest_splitting_in_those_filled_states_eV": 0.234, "largest_spin_polarisation_of_a_current_percent": 0, "is_clearly_below_other_sorts_of_order": null, "best_other_order_less_best_altermagnet_meV_per_magnetic_atom": 9.9}, "structure": {"cell": {"a": 2.84, "c": 12.513}, "sites": [["Mn", "2g", 0, 0, 0.3467], ["Mn", "2h", "1/3", "2/3", 0.1703], ["Zn", "1a", 0, 0, 0], ["Si", "1d", "1/3", "2/3", 0.5], ["C", "2i", "2/3", "1/3", 0.2558]], "relaxed_in": "r²SCAN", "starting_structure": "a calculated one from the Open Quantum Materials Database"}, "ground_state": {"method": "r²SCAN", "program": "dft", "energy_above_hull_meV_per_atom": 86, "magnetic_order": "antiferromagnetic"}, "notes_on_the_results": {"notes": ["In the calculated order, spins are parallel out to 2.84 Å, and opposed in all of the Mn1–Mn1 pairs at 3.84 Å and in none of the Mn1–Mn2 pairs at 3.95 Å. An element's sites are numbered as they come in the structure. The real crystal's pattern can be another.", "It is an altermagnet, of g-wave type. No translation or inversion takes one spin's atoms to the other's, but a sixfold rotoinversion does. So the two spins' bands are split, with a sign that changes across four surfaces through Γ. Of the orders that were searched, the best that isn't an altermagnet lies 9.9 meV per Mn higher. That compares the best order of each sort on the structure and k-points of the search's rougher runs, and so leaves out what each gains by relaxing. An order that alternates from cell to cell is no altermagnet. For each of the 3 distinct ways to double the cell, the one that is most like this order was also run, with no atom moved from this order's own relaxed structure. The lowest of those, which alternates across the (001) planes, lies 15 meV per Mn higher. The energy that is given for the best other order counts the lowest of the doubled cells too.", "The splittings leave out spin–orbit coupling, and are between each band and the same band of the other spin at its k-point. A mean splitting is over a mesh of 1,009 k-points that is skewed to keep off the planes where symmetry allows no splitting. The largest splitting found in the top 1 eV of the filled states is 0.23 eV, between −1.14 and −0.91 eV from the Fermi level, at a point near k = (0.26, 0.15, 0.18). Bands are paired in order of energy, which understates a splitting where they cross. By its symmetry, a current is unpolarised in every direction. Here k is in the reciprocal axes of the conventional cell."]}, "run_times": {"this_property": ["r²SCAN single point with band energies (8 atoms, 1,156 k-points, bands at 504 k-points, spin-polarised): 19 s on 16 vCPUs (AMD EPYC).", "r²SCAN single point (8 atoms, 784 k-points, spin-polarised): 28 s on 4 vCPUs (AMD EPYC).", "r²SCAN single point, 3 runs (16 atoms, 392 k-points, spin-polarised): 6 to 20 s each on 16 vCPUs (AMD EPYC), summing to 44 s.", "Together these used 19 vCPU-minutes."]}}